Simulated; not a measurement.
{"formula": "Cs2SnI4", "space_group": "I4/mmm", "property": "orbital make-up of the electronic states", "method": {"name": "r²SCAN+rVV10, with Löwdin's projections of the states", "program": "our DFT code", "known_error": "In our tests on 61 crystals, our DFT code and VASP agreed within 0.05 eV on a centre and 1 point on a share nine times in ten, but another choice of orbitals often changes a share by 10 to 60% of itself, and typically moves a centre by 0.1 eV, or by 0.3 for an early metal's d and 0.7 for a metal's p."}, "notes": ["Our DFT code projects the states on free atoms' orbitals, made orthogonal by Löwdin's method, and our own script averages over energy, so counts and shares are approximate.", "A shell's centre is the mean energy of the middle 80% of its filled states, over all its element's atoms, and its marks are the means around their 10% and 90% points. Its count includes its share of the bonds, so a formally empty shell has one too.", "Energies are from the valence-band top, and states are counted down to −17 eV. A shell may have gaps between its marks, so its centre is a mean and needn't be a level. Weight in a distant band can pull a mark far out, and the centre too.", "The shares of the highest filled and the lowest empty state are means over any states that are degenerate with them. Those within 0.3 eV can differ, since a flatter band nearby can outweigh that state.", "The rest of the states lies in shells that aren't named, such as most elements' outer s, or in no orbital, as between the atoms. Most metals' empty p shells aren't projected on, so their neighbours' counts and shares take in part of that weight.", "The empty d shell of Cs isn't projected on, so the other atoms' shares take in part of that weight.", "These states are calculated without spin–orbit coupling, which would split Cs 5p, I 5p and Sn 5p.", "The remaining notes are on the crystal's structure and ground state.", "With spin–orbit coupling a gap in r²SCAN+rVV10 is usually too narrow, so it needn't be nearer the real one than the gap without."], "caution": "The crystal's structure or ground state is in some doubt; see the notes after the results.", "values": {"filled_shells": {"Cs 5p": {"electrons_per_atom": 6.0, "centre_eV": -9.03, "lower_mark_eV": -9.1, "upper_mark_eV": -9.0}, "Sn 5s": {"electrons_per_atom": 1.9, "centre_eV": -6.19, "lower_mark_eV": -9.6, "upper_mark_eV": -1.1}, "Sn 5p": {"electrons_per_atom": 1.8, "centre_eV": null, "lower_mark_eV": null, "upper_mark_eV": -2.3}, "I 5p": {"electrons_per_atom": 5.5, "centre_eV": -2.62, "lower_mark_eV": -4.3, "upper_mark_eV": -1.8}}, "shares_within_0.3_eV_of_the_valence_band_top_percent": {"I 5p": 56, "Sn 5s": 34, "Sn 5p": 6, "the rest": 4}, "shares_within_0.3_eV_of_the_conduction_band_bottom_percent": {"Sn 5p": 78, "I 5p": 6, "the rest": 16}, "shares_of_the_highest_filled_state_percent": {"I 5p": 60, "Sn 5s": 37, "the rest": 3}, "shares_of_the_lowest_empty_state_percent": {"Sn 5p": 80, "I 5p": 3, "the rest": 17}}, "structure": {"cell": {"a": 6.101, "c": 19.106}, "sites": [["Cs", "4e", 0, 0, 0.3621], ["Sn", "2a", 0, 0, 0], ["I", "4c", 0, 0.5, 0], ["I", "4e", 0, 0, 0.1651]], "relaxed_in": "r²SCAN+rVV10", "starting_structure": "a calculated one from the Open Quantum Materials Database"}, "ground_state": {"method": "r²SCAN+rVV10", "program": "our DFT code", "energy_above_hull_meV_per_atom": 32, "magnetic_order": "none"}, "notes_on_the_results": {"notes": ["Part of Sn 5p lies far down, among the s bands, which pull its lower mark down to −13.1 eV, and can pull its centre too, which comes out at −4.98 eV, so neither is given as a value.", "The highest energy at which Cs 5p holds most of the states is −8.96 eV, and the next band begins 0.60 eV above that.", "The remaining notes are on the crystal's structure and ground state.", "At its size, the gap in r²SCAN+rVV10 is typically 20 to 40% too narrow, by our tests, and can be under half the real one."]}, "run_times": {"this_property": ["Our DFT code, r²SCAN+rVV10 single point with density of states (7 atoms, 5×5×5 k-mesh, 10×10×10 k-mesh for the density of states): 25 s on 16 vCPUs (Intel Xeon)."]}}